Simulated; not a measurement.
{"formula": "CaCo3Ga2", "space_group": "P6/mmm", "property": "electric field gradients and quadrupole couplings", "method": {"name": "r²SCAN", "program": "dft", "known_error": "In our tests on 74 crystals, none a known magnet or with a U, 83 quadrupole couplings lay typically 10% from the measured ones, but small ones can be far off, and in four salts with nearly degenerate d orbitals Fe's Mössbauer splittings were mostly 1.6 to 3 times too large."}, "notes": ["The gradients are for atoms at rest. Vzz is the tensor's principal value of largest size. A coupling is the size of eQVzz/h, for the isotope's tabulated quadrupole moment Q (Stone, IAEA, INDC(NDS)-0833, 2021).", "The gradients are those of the magnetic state, whose order, uneven filling of the orbitals or slight distortion can give a site a gradient or an asymmetry that the structure's symmetry forbids. Where it makes a site's atoms differ, the largest is given. An NQR line leaves out the hyperfine field of that order, which would split it.", "The remaining notes are on the crystal's structure and ground state.", "r²SCAN puts the magnetic metals Cr, Fe and Co too low in energy beside many of their compounds, so one that has been made can seem unstable, most of all where that element is among its competing phases.", "r²SCAN can give a metal moments that are too large, or that the real one lacks, and can choose the wrong order."], "caution": "Some of these results are doubtful; see the notes after them.", "structure": {"cell": {"a": 5.087, "c": 4.054}, "sites": [["Ca", "1a", 0, 0, 0], ["Co", "3g", 0.5, 0, 0.5], ["Ga", "2c", "1/3", "2/3", 0]], "relaxed_in": "r²SCAN", "starting_structure": "a calculated one from the Alexandria database"}, "values": {"sites": {"Ca": {"Vzz_1e21_V_per_m2": null}, "Co": {"Vzz_1e21_V_per_m2": -2.68, "asymmetry": 0.92, "isotope": "59Co", "quadrupole_coupling_size_MHz": 27.2, "highest_NQR_line_MHz": 5.29}, "Ga": {"Vzz_1e21_V_per_m2": -11.6, "asymmetry": 0.0, "Vzz_axis": "along c", "isotope": "69Ga", "quadrupole_coupling_size_MHz": 48.1, "highest_NQR_line_MHz": 24.0}}}, "ground_state": {"method": "r²SCAN", "program": "dft", "energy_above_hull_meV_per_atom": 123, "magnetic_order": "antiferromagnetic"}, "notes_on_the_results": {"notes": ["In 10²¹ V/m², Vzz comes out as −0.23 (asymmetry 0.00) at Ca. That isn't given as a value, since it changes much with the k-points.", "By Löwdin's projections, Ga's p orbital along the axis of Vzz holds 1.07 electrons, and the two across it 0.79 each on average. These counts move charge from anions to cations, so they compare only between sites with like neighbours, and to about 0.03 electron. In our tests such counts followed large changes of a gradient, but not always those of about 10%.", "At Co, a coarser mesh of k-points may change the gradient by up to a quarter, or by 0.04 × 10²¹ V/m² where it is small.", "Where the asymmetry is near 1, Vzz's sign and axis say little."]}, "run_times": {"this_property": ["r²SCAN single point with electric field gradients, 2 runs (12 atoms, spin-polarised): 82 s (600 k-points) and 3.1 min (1,352 k-points) on 16 vCPUs (AMD EPYC).", "r²SCAN single point (12 atoms, 600 k-points, spin-polarised): 82 s on 16 vCPUs (AMD EPYC).", "Together these used 94 vCPU-minutes."]}}